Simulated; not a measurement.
{"formula": "Ba4TeS3", "space_group": "Cmmm", "property": "lattice thermal conductivity", "of": {"temperature_K": 300}, "method": {"name": "the phonons' Boltzmann equation with three-phonon, four-phonon and isotope scattering, and wave-like tunnelling between branches, on forces from r²SCAN+rVV10", "program": "The DFT code, phono3py 4.13 and FourPhonon 1.3, with our own scripts for the force constants", "known_error": "In our test of r²SCAN near 300 K on 44 crystals that are bonded in three dimensions, it lay typically 13% above single crystals' measured values and 50% above polycrystals', and one in ten was off by a factor of 2."}, "notes": ["Te and S are ordered here on sites with like surroundings, over which a real sample may mix them at random. The conductivity is the ordered model's. Scattering by disorder is left out, so the disordered alloy's may be several times lower, above all where it mixes unlike masses.", "The conductivity is a mean over directions, for the perfect lattice as it is at 0 K, whether or not that survives to this temperature.", "The force constants were fitted to the forces in 140 randomly displaced supercells, with Born charges found by perturbation theory with r²SCAN.", "The strongest bonds set the cubic forces' share, which says little of a loosely held atom.", "The carriers' medians are weighted by the heat that each mode carries, and that of the free path needn't be the product of the other two. These medians follow whichever modes still carry the heat, so more scattering can raise them.", "Branches are counted from the lowest at each wavevector.", "The phonons' mesh has 1,530 wavevectors, and a listed mode's share of the heat is that of all its equivalent wavevectors together. The modes nearest Γ also stand for the longer waves that the mesh misses, so their shares, and those of the lowest frequencies, depend on the mesh.", "Tunnelling between branches is in the conductivity, and is left out of the shares of the heat and of the medians.", "An element's sites are numbered in the order in which the structure lists them.", "Wavevectors q are in the reciprocal axes of the conventional cell. After ≡ comes the shortest equivalent one.", "The values leave out spin–orbit coupling.", "The remaining notes are on the crystal's structure and ground state.", "The gap in r²SCAN+rVV10 is typically 20 to 30% too narrow, by our tests.", "With spin–orbit coupling a gap in r²SCAN+rVV10 is usually too narrow, so it needn't be nearer the real one than the gap without."], "values": {"conductivity_W_per_m_K": 2.9, "conductivity_by_axis_W_per_m_K": {"a": 3.0, "b": 2.5, "c": 3.2}, "isotopically_pure_conductivity_W_per_m_K": 2.9, "conductivity_in_100_nm_grains_W_per_m_K": 1.7, "conductivity_by_axis_within_one_100_nm_grain_W_per_m_K": {"a": 1.8, "b": 1.5, "c": 1.9}, "frequency_below_which_heat_is_carried_in_100_nm_grains_cm-1": {"50%": 46, "90%": 100}, "percent_of_heat_by_the_lowest_three_branches_in_100_nm_grains": 66, "lattice_thermal_diffusivity_mm2_per_s": 2.5, "isochoric_heat_capacity_MJ_per_m3_K": 1.14, "heat_carriers": {"median_free_path_nm": 55, "median_speed_km_per_s": 1.8, "median_lifetime_ps": 25, "percent_of_heat_capacity_that_carries_half_the_heat": 0.91}, "frequency_below_which_heat_is_carried_cm-1": {"50%": 33, "90%": 84}, "percent_of_heat_by_frequency_cm-1": {"0 to 20": 28, "20 to 40": 33, "40 to 60": 21, "60 to 80": 7, "80 to 100": 5, "100 to 120": 3, "over 120": 3}, "percent_of_heat_by_branch": {"1": 42, "2": 21, "3": 16, "4": 2, "5": 3, "6": 2, "7 to 24": 14}, "modes_that_carry_the_most_heat": [{"branch": 1, "at": "q = (1/9, 1/5, 1/17)", "equivalent_wavevectors": 8, "frequency_cm-1": 15, "speed_km_per_s": 1.9, "lifetime_ps": 260, "percent_of_heat": 3.7}, {"branch": 2, "at": "q = (1/9, 0, 1/17)", "equivalent_wavevectors": 4, "frequency_cm-1": 11, "speed_km_per_s": 1.9, "lifetime_ps": 480, "percent_of_heat": 3.4}, {"branch": 1, "at": "q = (0, 0, 1/17)", "equivalent_wavevectors": 2, "frequency_cm-1": 8, "speed_km_per_s": 1.9, "lifetime_ps": 570, "percent_of_heat": 2.3}, {"branch": 1, "at": "q = (1/9, 0, 0)", "equivalent_wavevectors": 2, "frequency_cm-1": 7, "speed_km_per_s": 1.9, "lifetime_ps": 600, "percent_of_heat": 2.3}, {"branch": 1, "at": "q = (1/9, 0, 1/17)", "equivalent_wavevectors": 4, "frequency_cm-1": 11, "speed_km_per_s": 1.8, "lifetime_ps": 330, "percent_of_heat": 2.2}, {"branch": 1, "at": "q = (0, 1/5, 0)", "equivalent_wavevectors": 2, "frequency_cm-1": 9, "speed_km_per_s": 1.8, "lifetime_ps": 380, "percent_of_heat": 2.0}, {"branch": 2, "at": "q = (0, 1/5, 0)", "equivalent_wavevectors": 2, "frequency_cm-1": 9, "speed_km_per_s": 1.8, "lifetime_ps": 380, "percent_of_heat": 2.0}, {"branch": 3, "at": "q = (1/9, 0, 0)", "equivalent_wavevectors": 2, "frequency_cm-1": 16, "speed_km_per_s": 3.9, "lifetime_ps": 100, "percent_of_heat": 1.7}], "heat_capacity_weighted_anharmonic_linewidth_percent_of_frequency": 3.4, "cubic_forces_at_classical_thermal_displacements_percent_of_harmonic": 19, "four_phonon_percent_of_heat_carrying_phonons_scattering": 8, "tunnelling_percent_of_conductivity": 4}, "structure": {"cell": {"a": 9.276, "b": 13.112, "c": 4.629}, "sites": [["Ba", "4g", 0.2345, 0, 0], ["Ba", "4j", 0, 0.2426, 0.5], ["Te", "2c", 0.5, 0, 0.5], ["S", "2d", 0, 0, 0.5], ["S", "4e", 0.25, 0.25, 0]], "relaxed_in": "r²SCAN+rVV10", "starting_structure": "a calculated one from the Alexandria database"}, "ground_state": {"method": "r²SCAN+rVV10", "program": "dft", "energy_above_hull_meV_per_atom": 41, "magnetic_order": "none"}, "notes_on_the_results": {"notes": ["The conductivity would be 9% higher without four-phonon scattering, and unchanged in the relaxation-time approximation.", "Our own correction for the longest sound waves, which phono3py's mesh samples poorly, gives 10% of the conductivity.", "The grains' walls are taken to scatter every phonon. The conductivity in grains includes 0.13 W/(m K) of tunnelling, which was calculated again with the walls' scattering added to the modes' widths. The values by axis within one grain include tunnelling.", "Tunnelling isn't calculated again for the mean values without four-phonon scattering and with one isotope of each element, but is held at 0.13 W/(m K).", "By the fitted force constants, the lowest optical mode at Γ is 54 cm⁻¹, moving the atoms mostly along a, with 74% of its kinetic energy on Ba (52% on Ba2 and 22% on Ba1) and 20% on Te; and the lowest mode of the waves that double the cell, at the zone-boundary point q = (1, 0, 0) ≡ (0, 1, 0), is 38 cm⁻¹, moving the atoms mostly along c, with 60% of its kinetic energy on Ba (57% on Ba1) and 34% on Te. Under 40 cm⁻¹ the fit can be off by tens of cm⁻¹, and can hide a weak instability. A mode can be low because its atoms are heavy, so these shares needn't show which atom is held most loosely.", "A separate calculation of its harmonic spectrum, by frozen waves, found no imaginary mode at its own wavevectors."]}, "run_times": {"this_property": ["Drawing of randomly displaced supercells: 1 s on 4 vCPUs (AMD EPYC).", "r²SCAN+rVV10 single point, 96 runs: from 5 s (40 atoms, 4 k-points) to 16 s (40 atoms, 8 k-points) on 16 vCPUs (AMD EPYC), summing to 17 min.", "r²SCAN+rVV10 single point, 48 runs: from 14 s (32 atoms, 4 k-points) to 22 s (24 atoms, 2×2×2 k-mesh) on 4 vCPUs (AMD EPYC), summing to 15 min.", "r²SCAN DFPT permittivity and Born charges with their ground state (8 atoms, 54 k-points, further k-points of its own for the field's response): 19 s on 16 vCPUs (AMD EPYC).", "phono3py and FourPhonon, phonon Boltzmann transport with three-phonon scattering and randomly sampled four-phonon processes, after a fit of force constants to given forces (8 atoms, 1,530 three-phonon q-points): 4.3 min on 16 vCPUs (AMD EPYC).", "Together these used 6.9 vCPU-hours."]}}